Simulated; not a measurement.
{"formula": "Li2SnF6", "space_group": "P4_2/mnm", "property": "lattice thermal conductivity", "of": {"temperature_K": 300}, "method": {"name": "the phonons' Boltzmann equation with three-phonon, four-phonon and isotope scattering, and wave-like tunnelling between branches, on forces from r²SCAN", "program": "The DFT code, phono3py 4.13 and FourPhonon 1.3, with our own scripts for the force constants", "known_error": "In our test of r²SCAN near 300 K on 7 crystals with such strongly damped phonons, it was typically a factor of 1.4 from the measured value, and mostly too low."}, "notes": ["The crystal is taken as perfectly ordered, and any mixing of its elements on one kind of site, as in a solid solution, would usually lower the conductivity, and greatly if their masses differ widely.", "The conductivity is a mean over directions, for the perfect lattice as it is at 0 K, whether or not that survives to this temperature.", "The force constants were fitted to the forces in 66 randomly displaced supercells, with Born charges found by perturbation theory with r²SCAN.", "The strongest bonds set the cubic forces' share, which says little of a loosely held atom.", "The carriers' medians are weighted by the heat that each mode carries, and that of the free path needn't be the product of the other two. These medians follow whichever modes still carry the heat, so more scattering can raise them.", "Branches are counted from the lowest at each wavevector.", "The phonons' mesh has 405 wavevectors, and a listed mode's share of the heat is that of all its equivalent wavevectors together. The modes nearest Γ also stand for the longer waves that the mesh misses, so their shares, and those of the lowest frequencies, depend on the mesh.", "Tunnelling between branches is in the conductivity, and is left out of the shares of the heat and of the medians.", "An element's sites are numbered in the order in which the structure lists them.", "Wavevectors q are in the reciprocal axes of the conventional cell.", "The values leave out spin–orbit coupling.", "The remaining notes are on the crystal's structure and ground state.", "The gap of a halide in r²SCAN is typically 25 to 35% too narrow, by our tests."], "caution": "Some of these results are doubtful; see the notes after them.", "structure": {"cell": {"a": 4.695, "c": 9.132}, "sites": [["Li", "4e", 0, 0, 0.3387], ["Sn", "2a", 0, 0, 0], ["F", "4f", 0.2982, 0.2982, 0], ["F", "8j", 0.3021, 0.3021, 0.3387]], "relaxed_in": "r²SCAN", "starting_structure": "a calculated one from the Materials Cloud three-dimensional crystals database, as copied in the data set Massive Atomic Diversity"}, "values": {"conductivity_W_per_m_K": 2.6, "conductivity_by_axis_W_per_m_K": {"a": 2.9, "b": 2.9, "c": 2.1}, "isotopically_pure_conductivity_W_per_m_K": 2.6, "conductivity_in_100_nm_grains_W_per_m_K": 2.3, "conductivity_by_axis_within_one_100_nm_grain_W_per_m_K": {"a": 2.6, "b": 2.6, "c": 1.7}, "frequency_below_which_heat_is_carried_in_100_nm_grains_cm-1": {"50%": 72, "90%": 223}, "percent_of_heat_by_the_lowest_three_branches_in_100_nm_grains": 55, "lattice_thermal_diffusivity_mm2_per_s": 0.86, "isochoric_heat_capacity_MJ_per_m3_K": 3.04, "heat_carriers": {"median_free_path_nm": 7.8, "median_speed_km_per_s": 2.3, "median_lifetime_ps": 3.5, "percent_of_heat_capacity_that_carries_half_the_heat": 1.6}, "frequency_below_which_heat_is_carried_cm-1": {"50%": 66, "90%": 214}, "percent_of_heat_by_frequency_cm-1": {"0 to 50": 39, "50 to 100": 33, "100 to 150": 9, "150 to 200": 6, "200 to 250": 5, "250 to 300": 2, "over 300": 5}, "percent_of_heat_by_branch": {"1": 29, "2": 15, "3": 17, "4": 4, "5": 4, "6": 5, "7 to 54": 26}, "modes_that_carry_the_most_heat": [{"branch": 3, "at": "q = (1/9, 0, 0)", "equivalent_wavevectors": 4, "frequency_cm-1": 35, "speed_km_per_s": 4.3, "lifetime_ps": 14, "percent_of_heat": 4.6}, {"branch": 1, "at": "q = (1/9, 0, 1/5)", "equivalent_wavevectors": 8, "frequency_cm-1": 30, "speed_km_per_s": 2.7, "lifetime_ps": 16, "percent_of_heat": 3.5}, {"branch": 3, "at": "q = (1/9, 0, 1/5)", "equivalent_wavevectors": 8, "frequency_cm-1": 50, "speed_km_per_s": 4.3, "lifetime_ps": 6.1, "percent_of_heat": 3.3}, {"branch": 1, "at": "q = (1/9, 1/9, 0)", "equivalent_wavevectors": 4, "frequency_cm-1": 24, "speed_km_per_s": 2.2, "lifetime_ps": 38, "percent_of_heat": 2.9}, {"branch": 1, "at": "q = (1/9, 0, 0)", "equivalent_wavevectors": 4, "frequency_cm-1": 21, "speed_km_per_s": 2.7, "lifetime_ps": 22, "percent_of_heat": 2.8}, {"branch": 3, "at": "q = (0, 0, 1/5)", "equivalent_wavevectors": 2, "frequency_cm-1": 36, "speed_km_per_s": 4.8, "lifetime_ps": 14, "percent_of_heat": 2.5}, {"branch": 1, "at": "q = (1/9, 1/9, 1/5)", "equivalent_wavevectors": 8, "frequency_cm-1": 31, "speed_km_per_s": 2.4, "lifetime_ps": 14, "percent_of_heat": 2.1}, {"branch": 1, "at": "q = (2/9, 1/9, 1/5)", "equivalent_wavevectors": 16, "frequency_cm-1": 48, "speed_km_per_s": 2.7, "lifetime_ps": 6.1, "percent_of_heat": 1.9}], "heat_capacity_weighted_anharmonic_linewidth_percent_of_frequency": 5.8, "cubic_forces_at_classical_thermal_displacements_percent_of_harmonic": 20, "four_phonon_percent_of_heat_carrying_phonons_scattering": 12, "tunnelling_percent_of_conductivity": 17}, "ground_state": {"method": "r²SCAN", "program": "dft", "energy_above_hull_meV_per_atom": 10, "magnetic_order": "none"}, "notes_on_the_results": {"notes": ["The conductivity would be 13% higher without four-phonon scattering, and unchanged in the relaxation-time approximation.", "Our own correction for the longest sound waves, which phono3py's mesh samples poorly, gives 10% of the conductivity.", "The grains' walls are taken to scatter every phonon. The conductivity in grains includes 0.46 W/(m K) of tunnelling, which was calculated again with the walls' scattering added to the modes' widths. The values by axis within one grain include tunnelling.", "Tunnelling isn't calculated again for the mean values without four-phonon scattering and with one isotope of each element, but is held at 0.46 W/(m K).", "By the fitted force constants, the lowest optical mode at Γ is 56 cm⁻¹, moving the atoms mostly perpendicular to c, with 100% of its kinetic energy on F (59% on F2 and 41% on F1); and the lowest mode of the waves that double the cell, at Z, is 46 cm⁻¹, moving the atoms mostly perpendicular to c, with 52% of its kinetic energy on Sn and 44% on F (29% on F2 and 15% on F1). A mode can be low because its atoms are heavy, so these shares needn't show which atom is held most loosely.", "At 300 K its phonons are strongly damped. Heat then also shifts their frequencies, which is left out, and can change the value by a third or more.", "A separate calculation of its harmonic spectrum, by frozen waves, found no imaginary mode at its own wavevectors.", "The remaining notes are on the crystal's structure and ground state.", "The crystal lies 10 meV per atom above another structure of this formula, one from the Materials Project in space group P-31m."]}, "run_times": {"this_property": ["Drawing of randomly displaced supercells: 2 s on 4 vCPUs (AMD EPYC).", "r²SCAN single point, 20 runs: from 11 s (54 atoms, 6 k-points) to 25 s (54 atoms, 2×2×2 k-mesh) on 4 vCPUs (AMD EPYC), summing to 5.6 min.", "r²SCAN single point, 50 runs: from 7 s (54 atoms, 12 k-points) to 14 s (90 atoms, 2×2×2 k-mesh) on 16 vCPUs (AMD EPYC), summing to 8.3 min.", "r²SCAN DFPT permittivity and Born charges with their ground state (18 atoms, 75 k-points, further k-points of its own for the field's response): 11 s on 16 vCPUs (AMD EPYC).", "phono3py and FourPhonon, phonon Boltzmann transport with three-phonon scattering and randomly sampled four-phonon processes, after a fit of force constants to given forces (18 atoms, 405 three-phonon q-points): 3.0 min on 16 vCPUs (AMD EPYC).", "Together these used 3.4 vCPU-hours."]}}